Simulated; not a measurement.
{"formula": "SrMo6Se8", "space_group": "R-3", "property": "band gap", "method": {"name": "HSE06, without phonons or spin–orbit coupling", "program": "dft", "known_error": "In our tests HSE06 closed several narrow gaps, of up to 0.3 eV, and an optical one of 0.75 eV. A zero can also be false where the real crystal has a lower symmetry."}, "notes": ["The calculation keeps the crystal's symmetry, so it could miss a gap that needs orbitals or charges to order, or atoms to pair."], "values": {"band_gap_eV": 0.0}, "structure": {"cell": {"a": 9.653, "c": 12.143}, "sites": [["Sr", "3a", 0, 0, 0], ["Mo", "18f", 0.0132, 0.165, 0.4091], ["Se", "6c", 0, 0, 0.2451], ["Se", "18f", 0.0057, 0.3716, 0.2504]], "relaxed_in": "r²SCAN", "starting_structure": "a calculated one from the Alexandria database"}, "ground_state": {"method": "r²SCAN", "program": "dft", "energy_above_hull_meV_per_atom": 0, "band_gap_eV": 0.0, "magnetic_order": "none"}, "notes_on_the_results": {"notes": ["The remaining notes are on the crystal's structure and ground state.", "The ground state's Fermi level lies about 0.2 eV below a gap of about 1.3 eV, with 2 holes between them for every 15 atoms."]}, "run_times": {"this_property": ["HSE06 single point with band energies (15 atoms, 54 k-points, bands at 8 k-points): 52 s on 16 vCPUs (AMD EPYC).", "HSE06 single point (15 atoms, 54 k-points): 24 s on 16 vCPUs (AMD EPYC).", "Together these used 20 vCPU-minutes."]}}